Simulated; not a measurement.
{"formula": "LuPdSn", "space_group": "P-62m", "property": "Mössbauer parameters", "of": {"nucleus": "119Sn"}, "method": {"name": "r²SCAN", "program": "dft", "known_error": "In our tests its isomer shifts missed 27 measured ones by 0.12 mm/s on average, and its splittings were typically a quarter off, and too large for tin(II)."}, "notes": ["The parameters are for atoms at rest. Velocities are for the γ ray of 23.87 keV. The splitting has the sign of eQVzz, for the excited level's tabulated quadrupole moment Q of −132 mb (Stone, IAEA, INDC(NDS)-0833, 2021).", "The isomer shift is against CaSnO₃ or SnO₂, from the density at the nucleus by a straight line that is fitted to the measured shifts of 27 sites. How well it ranks similar crystals hasn't been tested.", "Spin–orbit coupling is left out, which can move the gradients at and beside Lu and Sn. In our tests it moved some heavy elements' by next to nothing, and Bi's in Bi₂Se₃ by over half."], "structure": {"cell": {"a": 7.462, "c": 3.885}, "sites": [["Lu", "3f", 0.4036, 0, 0], ["Pd", "1a", 0, 0, 0], ["Pd", "2d", "1/3", "2/3", 0.5], ["Sn", "3g", 0.7379, 0, 0.5]], "relaxed_in": "r²SCAN", "starting_structure": "a calculated one from the Materials Project"}, "values": {"sites": {"Sn": {"isomer_shift_mm_per_s": 1.67, "quadrupole_splitting_mm_per_s": 0.73, "Vzz_1e21_V_per_m2": -8.3, "asymmetry": 0.65, "Vzz_axis": "at right angles to c"}}}, "ground_state": {"method": "r²SCAN", "program": "dft", "energy_above_hull_meV_per_atom": 0, "magnetic_order": "none"}, "notes_on_the_results": {"notes": ["By Löwdin's projections, Sn's valence shell holds 1.30 s and 3.00 p electrons, of which the p orbital along the axis of Vzz holds 1.08 electrons, and the two across it 0.96 each on average. These counts move charge from anions to cations, so they compare only between sites with like neighbours, and to about 0.03 electron. In our tests an imbalance of under 0.2 electron followed the gradient poorly. In a few test crystals an s electron was worth about +3.6 mm/s of shift, and a p electron −0.4."]}, "run_times": {"this_property": ["r²SCAN single point with electric field gradients (9 atoms, 2,541 k-points): 31 s on 16 vCPUs (AMD EPYC).", "r²SCAN single point with electric field gradients (9 atoms, 1,296 k-points): 73 s on 4 vCPUs (AMD EPYC).", "r²SCAN single point (9 atoms, 637 k-points): 57 s on 4 vCPUs (AMD EPYC).", "Together these used 17 vCPU-minutes."]}}